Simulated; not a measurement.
{"material": "amorphous HfO₂", "defect": "V in place of Hf", "method": "These results are calculated by density functional theory, in the hybrid HSE06 unless a key names another functional. The film is modelled by 6 periodic cells, with no surface, which were chosen from 12 for a low energy and a wide gap. First the learned potential PET-MAD-S 1.6 quenched them from the melt at about 70 K/ps, with springs to keep hot anions from pairing. r²SCAN then aged each by keeping whichever of over 100 local disturbances lowered it, and r²SCAN+rVV10 relaxed it to zero stress. Plain r²SCAN then relaxed its atoms once more. Each site is a random Hf atom of a cell. The film only relaxes about the defect, and isn't melted or annealed with it, so an impurity that was there during growth may be bonded otherwise. Our plane-wave PAW DFT code relaxed each charge at fixed volume and spin, first in r²SCAN (500 eV) from distorted starts and from the neighbouring charges' structures, and then in HSE06 (450 eV) from the best of those, at Γ. Spin–orbit coupling and zero-point motion are left out. Charged cells have Kumagai and Oba's correction, and vertical levels that of Gake et al., both in our own code, with the film's dielectric constants from perturbation theory in r²SCAN, at Γ in one to three of its cells.", "known_error": "In our tests, mostly on vacancies, H and main-group guests in oxides and nitrides, a site's thermodynamic level in HSE06 moved by 0.05 eV in VASP at the same structures (root mean square), by 0.2 in a cell four times as large, and by 0.2 with 60% more starts, which moved a mean of six sites by 0.1. Most hardly moved, and a few by 1 eV or more. Those starts moved HSE06's vertical levels by 0.4 eV, and formation energies in both HSE06 and r²SCAN by 0.2, apart from two sites in Si₃N₄. Where we compared them, HSE06's gaps of such cells lay from about 1.5 eV under measured ones (SiO₂ and AlN) to about 1 over (Nb₂O₅), so whether a level near an edge is in a real film's gap isn't settled.", "check_against_measurements": "In HSE06, eleven vertical levels in amorphous oxides were 0.9 eV from measured absorption, photoemission and detrapping energies (root mean square), which misses our bar of 0.6, though an absorption also has the attraction that these leave out. The error in a change was 1.2 eV, against 2.1 for predicting none. HSE06's thermodynamic levels in two silicate glasses failed against redox potentials in melts: under 80% of pairs were in order, and changes were worse than predicting none. A melt compensates each charge and these cells don't, and the errors follow the defect's charge, by about 1 eV for each unit.", "definitions": "A level is the Fermi level at which two relaxed charges are equal in energy, whatever barrier lies between them. A vertical level keeps the atoms of its first charge, and has no attraction between electron and hole. Each method's edges are its own highest filled and lowest empty levels of the same cell with nothing added. They can be tail states, and they and the film's own traps can lie on the miscoordinated atoms that a fast quench leaves. U is the level at which a charge gains an electron less that at which it loses one. It is given only at sites where every carrier is on or beside the defect, and the spin on the V changes in both steps with no bond between anions made or broken, so its mean needn't be the difference of the mean levels. A carrier counts as spread if under about half of it lies in a sphere of 15 atoms' volume. So small a cell can't hold a shallow, hydrogen-like state. A state with no unpaired electron is spin-restricted. Each method has its own state of each charge, which is the lowest that it found, except that one with a spread carrier has to be 0.7 eV lower to count, and one with a carrier trapped elsewhere 0.5 eV. Charges that weren't tried can be lower, as the film itself can trap further carriers. A bond is any contact within 0.45 Å of the covalent radii's sum that no third atom bridges at over 80°. Formation energies have the Fermi level at the method's own valence edge, and exchange atoms with bcc V and hcp Hf. They leave out what the glass itself gained, where undoing the defect shows a gain. If the V held all the change, its formal valence would be the charge plus 4. An atom's spin or share is that in its Voronoi cell.", "charges_tried": ["+1", "0", "−1", "−2"], "site": "5 of 6", "place_angstrom": [2.0, 3.44, 8.98], "bonds_of_the_Hf_that_was_there_in_r2scan": "O at 2.01, O at 2.01, O at 2.06, O at 2.10, O at 2.11, O at 2.14 Å", "the_host_cells_atoms_by_number_of_bonds_in_r2scan": {"Hf": {"5": 1, "6": 17, "7": 16, "8": 1, "9": 1}, "O": {"2": 2, "3": 48, "4": 22}}, "structure_before_relaxing_made_from_the_r2scan_host": {"lattice_angstrom": [[11.121, 0.202, -0.323], [0.203, 11.042, -0.149], [-0.323, -0.149, 10.817]], "positions_angstrom": {"Hf1": [4.98, 5.27, 3.17], "Hf2": [10.66, 5.91, 9.07], "Hf3": [10.78, 9.32, 4.62], "Hf4": [8.72, 0.39, 9.89], "Hf5": [2.32, 7.56, 9.04], "Hf6": [1.1, 0.61, 3.82], "Hf7": [5.89, 2.84, 9.09], "Hf8": [9.4, 3.11, 7.99], "Hf9": [10.93, 4.09, 4.29], "Hf10": [3.6, 10.79, 1.56], "Hf11": [7.27, 9.58, 3.83], "Hf12": [7.41, 6.51, 8.43], "Hf13": [3.95, 2.83, 0.96], "Hf14": [3.06, 3.45, 5.33], "Hf15": [5.07, 8.08, 0.46], "Hf16": [4.77, 7.04, 6.09], "Hf17": [9.9, 5.91, 1.85], "Hf18": [1.32, 6.04, 6.31], "Hf19": [1.15, 1.34, 0.29], "Hf20": [9.69, 2.65, 1.61], "Hf21": [2.74, 8.35, 3.7], "Hf22": [10.43, 8.99, 8.41], "Hf23": [6.66, 0.23, 1.15], "Hf24": [2.11, 5.66, 0.87], "Hf25": [8.87, 1.4, 5.24], "Hf26": [3.83, 10.67, 5.91], "Hf27": [0.79, 0.04, 7.75], "Hf28": [7.2, 9.42, 6.94], "Hf29": [5.41, 1.33, 4.02], "Hf30": [8.52, 8.48, 0.38], "Hf31": [6.93, 5.32, 0.62], "Hf32": [4.43, 10.72, 9.2], "Hf33": [6.43, 3.91, 5.71], "Hf34": [0.59, 8.79, 1.26], "Hf35": [8.18, 6.65, 5.09], "O36": [8.67, 4.35, 1.07], "O37": [10.14, 7.97, 1.64], "O38": [5.57, 1.1, 10.1], "O39": [9.6, 5.77, 3.84], "O40": [1.12, 7.64, 5.08], "O41": [0.56, 7.69, 10.29], "O42": [5.56, 6.47, 1.66], "O43": [5.19, 10.17, 0.38], "O44": [9.01, 8.42, 4.2], "O45": [1.25, 2.38, 4.8], "O46": [3.94, 3.25, 9.78], "O47": [5.96, 7.8, 7.59], "O48": [0.91, 9.47, 3.23], "O49": [6.46, 4.76, 9.46], "O50": [1.7, 5.43, 9.55], "O51": [2.92, 0.15, 7.9], "O52": [0.31, 6.98, 7.92], "O53": [10.58, -0.02, 9.11], "O54": [3.12, 10.57, 3.61], "O55": [3.07, 6.75, 7.3], "O56": [9.07, 7.45, 9.44], "O57": [3.5, 6.95, 0.02], "O58": [9.49, 2.67, 3.74], "O59": [3.82, 1.52, 5.39], "O60": [0.0, 3.83, 8.78], "O61": [4.81, 3.33, 3.99], "O62": [5.56, 10.47, 4.6], "O63": [1.73, 7.18, 2.15], "O64": [0.06, 5.55, 0.54], "O65": [4.97, 1.23, 2.02], "O66": [7.13, 9.21, 1.81], "O67": [4.55, 5.03, 5.66], "O68": [10.21, 1.58, 6.78], "O69": [8.44, 3.38, 6.28], "O70": [6.57, 8.01, 5.03], "O71": [6.51, 7.24, 10.26], "O72": [10.36, 2.31, -0.39], "O73": [5.53, 10.49, 7.42], "O74": [10.8, 5.14, 6.0], "O75": [7.87, 2.03, 8.84], "O76": [2.0, 3.34, 0.27], "O77": [7.16, 0.42, 3.14], "O78": [8.53, 7.67, 6.91], "O79": [7.39, 10.06, 10.35], "O80": [1.75, 4.89, 4.66], "O81": [3.7, 8.69, 5.56], "O82": [8.36, -1.0, 8.35], "O83": [6.99, 5.67, 6.59], "O84": [2.42, 1.56, 2.18], "O85": [3.38, 4.58, 2.01], "O86": [4.05, 6.82, 4.01], "O87": [1.18, 1.61, 9.02], "O88": [6.84, 5.29, 4.09], "O89": [5.77, 3.83, 1.31], "O90": [3.92, 8.78, 2.04], "O91": [2.39, 3.99, 7.09], "O92": [8.87, 5.04, 8.53], "O93": [8.27, 1.39, 0.86], "O94": [10.12, 9.84, -0.04], "O95": [8.08, 10.58, 5.48], "O96": [11.11, 1.24, 1.8], "O97": [1.44, 9.28, 8.47], "O98": [1.82, 10.35, 0.72], "O99": [5.49, 3.0, 7.24], "O100": [10.67, 9.74, 6.53], "O101": [1.69, 10.79, 5.66], "O102": [6.91, 2.06, 5.01], "O103": [10.45, 11.26, 4.11], "O104": [3.31, 0.96, -0.1], "O105": [8.13, 6.72, 1.45], "O106": [3.96, 8.71, 9.39], "O107": [11.02, 4.19, 2.27], "V108": [2.0, 3.44, 8.98]}}, "gap_in_hse06_ev": 5.72, "gap_in_r2scan_ev": 4.56, "levels": [{"charges": "+1/0", "above_valence_edge_in_hse06_ev": 2.25, "below_conduction_edge_in_hse06_ev": 3.47, "above_valence_edge_in_r2scan_ev": 1.97}, {"charges": "0/−1", "above_valence_edge_in_hse06_ev": 3.16, "below_conduction_edge_in_hse06_ev": 2.56, "above_valence_edge_in_r2scan_ev": 2.69}, {"charges": "−1/−2", "above_valence_edge_in_hse06_ev": 4.83, "below_conduction_edge_in_hse06_ev": 0.88, "above_valence_edge_in_r2scan_ev": 3.99}], "vertical_levels": [{"from_charge": "+1", "to_charge": "0", "above_valence_edge_in_hse06_ev": 3.36, "below_conduction_edge_in_hse06_ev": 2.35}, {"from_charge": "0", "to_charge": "+1", "above_valence_edge_in_hse06_ev": 1.11, "below_conduction_edge_in_hse06_ev": 4.61}, {"from_charge": "0", "to_charge": "−1", "above_valence_edge_in_hse06_ev": 4.55, "below_conduction_edge_in_hse06_ev": 1.17}, {"from_charge": "−1", "to_charge": "0", "above_valence_edge_in_hse06_ev": 2.03, "below_conduction_edge_in_hse06_ev": 3.69}, {"from_charge": "−1", "to_charge": "−2", "above_valence_edge_in_hse06_ev": 5.91, "below_conduction_edge_in_hse06_ev": -0.2, "notes_on_hse06": ["Here it lies within the conduction band."]}, {"from_charge": "−2", "to_charge": "−1", "above_valence_edge_in_hse06_ev": 3.64, "below_conduction_edge_in_hse06_ev": 2.08}], "u_by_charge_in_hse06_ev": {"0": 0.91, "−1": 1.67}, "states_in_hse06": [{"charge": "+1", "unpaired_electrons": 0, "lowest_of_the_charges_tried_at_fermi_levels": "below 2.25 eV", "formation_energy_in_r2scan_ev": 1.42, "correction_included_in_hse06_ev": -0.12, "bonds_of_the_added_V": "O at 1.70, O at 1.71, O at 1.85, O at 1.92, O at 2.04, O at 2.06 Å", "unpaired_electrons_tried_in_either_method": [0], "starts": {"HSE06": 1, "r²SCAN": 7}, "largest_force_ev_per_angstrom": 0.032, "relaxed_positions_of_atoms_that_moved_over_0.15_angstrom": {"Hf13": [3.93, 2.76, 0.77], "Hf14": [3.16, 3.44, 5.53], "Hf18": [1.23, 6.19, 6.3], "O42": [5.56, 6.32, 1.61], "O46": [3.69, 3.17, 9.58], "O49": [6.49, 4.82, 9.32], "O69": [8.4, 3.26, 6.41], "O80": [1.87, 4.88, 4.85], "O83": [7.19, 5.63, 6.55], "O85": [3.52, 4.51, 1.89], "O87": [1.33, 1.76, 8.94], "O89": [5.84, 3.61, 0.61], "O91": [2.38, 3.7, 7.39], "O102": [6.95, 2.16, 4.87]}}, {"charge": "0", "unpaired_electrons": 1, "carriers": "on or beside the defect", "lowest_of_the_charges_tried_at_fermi_levels": "above 2.25 eV and below 3.16 eV", "formation_energy_in_r2scan_ev": 3.39, "bonds_of_the_added_V": "O at 1.73, O at 1.84, O at 1.89, O at 2.00, O at 2.02, O at 2.21 Å", "atoms_with_most_spin": [{"atom": "V108", "spin": 0.96}], "unpaired_electrons_tried_in_either_method": [1], "starts": {"HSE06": 1, "r²SCAN": 8}, "largest_force_ev_per_angstrom": 0.039, "relaxed_positions_of_atoms_that_moved_over_0.15_angstrom": {"Hf14": [3.17, 3.44, 5.58], "Hf18": [1.22, 6.22, 6.3], "O67": [4.59, 5.03, 5.95], "O69": [8.39, 3.26, 6.4], "O80": [1.86, 4.87, 4.92], "O83": [7.2, 5.61, 6.58], "O91": [2.5, 3.59, 7.45], "O102": [6.97, 2.18, 4.84], "V108": [1.84, 3.43, 9.04]}}, {"charge": "−1", "unpaired_electrons": 2, "carriers": "on or beside the defect", "lowest_of_the_charges_tried_at_fermi_levels": "above 3.16 eV and below 4.83 eV", "formation_energy_in_r2scan_ev": 6.08, "correction_included_in_hse06_ev": 0.28, "bonds_of_the_added_V": "O at 1.95, O at 1.97, O at 2.02, O at 2.02, O at 2.04, O at 2.08 Å", "atoms_with_most_spin": [{"atom": "V108", "spin": 1.83}], "unpaired_electrons_tried_in_either_method": [0, 2], "starts": {"HSE06": 1, "r²SCAN": 11}, "largest_force_ev_per_angstrom": 0.023, "relaxed_positions_of_atoms_that_moved_over_0.15_angstrom": {"Hf13": [3.96, 2.77, 0.76], "O46": [3.82, 3.14, 9.58], "O85": [3.55, 4.53, 1.89], "O89": [5.88, 3.61, 0.69]}}, {"charge": "−2", "unpaired_electrons": 3, "carriers": "on or beside the defect", "lowest_of_the_charges_tried_at_fermi_levels": "above 4.83 eV", "formation_energy_in_r2scan_ev": 10.07, "correction_included_in_hse06_ev": 0.74, "bonds_of_the_added_V": "O at 2.02, O at 2.12, O at 2.13, O at 2.13, O at 2.14, O at 2.25 Å", "atoms_with_most_spin": [{"atom": "V108", "spin": 2.66}], "other_minima": [{"uncorrected_energy_over_this_in_hse06_ev": 0.51, "unpaired_electrons": 1, "carriers": "some trapped elsewhere in the film"}], "unpaired_electrons_tried_in_either_method": [1, 3], "starts": {"HSE06": 2, "r²SCAN": 13}, "largest_force_ev_per_angstrom": 0.024, "relaxed_positions_of_atoms_that_moved_over_0.15_angstrom": {"Hf22": [10.37, 8.91, 8.25], "O46": [4.06, 3.28, 9.88], "O53": [10.49, -0.17, 9.06], "O91": [2.3, 4.13, 7.06], "O94": [10.04, 9.95, 0.19]}}]}